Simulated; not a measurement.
{"formula": "ZrCo3B2", "space_group": "P6/mmm", "property": "electric field gradients and quadrupole couplings", "method": {"name": "r²SCAN", "program": "dft", "known_error": "In our tests on 74 crystals, 83 quadrupole couplings of various elements lay typically 10% from the measured ones, and within 25% four times in five, though small ones can be far off."}, "notes": ["The gradients are for atoms at rest. Vzz is the tensor's principal value of largest size. A coupling is the size of eQVzz/h, for the isotope's tabulated quadrupole moment Q (Stone, IAEA, INDC(NDS)-0833, 2021).", "The remaining notes are on the crystal's structure and ground state.", "A real form can lie above another if it is made at high pressure or temperature. DFT can also misrank two forms, as r²SCAN puts rutile above anatase, and hcp Co above bcc.", "r²SCAN puts the magnetic metals Cr, Fe and Co too low in energy beside many of their compounds, so one that has been made can seem unstable, most of all where that element is among its competing phases."], "caution": "Some of these results are doubtful; see the notes after them.", "structure": {"cell": {"a": 4.834, "c": 3.008}, "sites": [["Zr", "1a", 0, 0, 0], ["Co", "3g", 0.5, 0, 0.5], ["B", "2c", "1/3", "2/3", 0]], "relaxed_in": "r²SCAN", "starting_structure": "a calculated one from the Materials Project"}, "values": {"sites": {"Zr": {"Vzz_1e21_V_per_m2": 4.43, "asymmetry": 0.0, "isotope": "91Zr", "quadrupole_coupling_size_MHz": 18.8, "highest_NQR_line_MHz": 5.65}, "Co": {"Vzz_1e21_V_per_m2": 2.2, "asymmetry": 0.34, "isotope": "59Co", "quadrupole_coupling_size_MHz": 22.4, "highest_NQR_line_MHz": 4.73}, "B": {"Vzz_1e21_V_per_m2": -0.63, "asymmetry": 0.0, "Vzz_axis": "along c", "isotope": "11B", "quadrupole_coupling_size_MHz": 0.618, "highest_NQR_line_MHz": 0.309}}}, "ground_state": {"method": "r²SCAN", "program": "dft", "energy_above_hull_meV_per_atom": 57, "magnetic_order": "none"}, "notes_on_the_results": {"notes": ["By Löwdin's projections, B's p orbital along the axis of Vzz holds 0.96 electrons, and the two across it 0.91 each on average. These counts move charge from anions to cations, so they compare only between sites with like neighbours, and to about 0.03 electron. In our tests an imbalance of under 0.2 electron followed the gradient poorly.", "At Zr and Co, a coarser mesh of k-points may change the gradient by up to a quarter, or by 0.04 × 10²¹ V/m² where it is small.", "The remaining notes are on the crystal's structure and ground state.", "Another structure of this formula, one from the Materials Project in space group R-3m, lies 10 meV per atom below the crystal."]}, "run_times": {"this_property": ["r²SCAN single point with electric field gradients, 2 runs (6 atoms): 13 s (3,549 k-points) and 24 s (7,803 k-points) on 4 vCPUs (AMD EPYC).", "r²SCAN single point (6 atoms, 1,600 k-points): 9 s on 4 vCPUs (AMD EPYC).", "Together these used 3.1 vCPU-minutes."]}}